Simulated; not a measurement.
{"formula": "YNiZn", "space_group": "P-62m", "property": "electric field gradients and quadrupole couplings", "method": {"name": "r²SCAN", "program": "our DFT code", "known_error": "In our tests on 74 crystals, 83 quadrupole couplings of various elements lay typically 10% from the measured ones, and within 25% four times in five, though small ones can be far off."}, "notes": ["The gradients are for atoms at rest. Vzz is the tensor's principal value of largest size. A coupling is the size of eQVzz/h, for the isotope's tabulated quadrupole moment Q (Stone, IAEA, INDC(NDS)-0833, 2021). A site's number counts its element's sites in the structure's order."], "caution": "Some of these results are doubtful; see the notes after them.", "structure": {"cell": {"a": 6.995, "c": 3.742}, "sites": [["Y", "3f", 0.4101, 0, 0], ["Ni", "1a", 0, 0, 0], ["Ni", "2d", "1/3", "2/3", 0.5], ["Zn", "3g", 0.7603, 0, 0.5]], "relaxed_in": "r²SCAN", "starting_structure": "a guess, made by putting other elements into another crystal's structure, and relaxing or resizing it with learned potentials"}, "values": {"sites": {"Y": {"Vzz_1e21_V_per_m2": 1.02, "asymmetry": 0.69}, "Ni1": {"Vzz_1e21_V_per_m2": 0.84, "asymmetry": 0.0, "isotope": "61Ni", "quadrupole_coupling_size_MHz": 3.28, "highest_NQR_line_MHz": 1.64}, "Ni2": {"Vzz_1e21_V_per_m2": 5.71, "asymmetry": 0.0, "isotope": "61Ni", "quadrupole_coupling_size_MHz": 22.3, "highest_NQR_line_MHz": 11.2}, "Zn": {"Vzz_1e21_V_per_m2": 1.66, "asymmetry": 0.77, "Vzz_axis": "at right angles to c", "isotope": "67Zn", "quadrupole_coupling_size_MHz": 4.9, "highest_NQR_line_MHz": 1.35}}}, "ground_state": {"method": "r²SCAN", "program": "our DFT code", "energy_above_hull_meV_per_atom": 12, "magnetic_order": "none"}, "notes_on_the_results": {"notes": ["The gradient at Ni1 and Ni2 is less sure than the known error says. In our repeats of gradients over 0.3 × 10²¹ V/m² that passed our other checks, our DFT code's and VASP's sizes differed by over a quarter at 17 of 48 sites of Ni and 12 of 44 of Ir, against 4% of all others.", "At Y, Ni1 and Ni2, a coarser mesh of k-points may change the gradient by up to a quarter, or by 0.04 × 10²¹ V/m² where it is small.", "The remaining notes are on the crystal's structure and ground state.", "The crystal lies 12 meV per atom above another structure of this formula, one built by analogy with a form of YPdZn, in space group Pnma."]}, "run_times": {"this_property": ["Our DFT code, r²SCAN single point with electric field gradients (9 atoms, 3,168 k-points): 35 s on 16 vCPUs (Intel Xeon).", "Our DFT code, r²SCAN single point with electric field gradients (9 atoms, 1,377 k-points): 80 s on 4 vCPUs (Intel Xeon).", "Together these used 15 vCPU-minutes."]}}